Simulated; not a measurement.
{"formula": "CsErCdTe3", "space_group": "Cmcm", "property": "point defect", "of": {"defect": "Cd on Er's site"}, "method": {"name": "r²SCAN+rVV10 supercell at one k-point, searched from several starting structures in PBEsol, corrected for its size, and set against HSE06's band edges", "program": "VASP 6.6.1, with our DFT code for the band edges and the permittivity, and pydefect 0.10.1 for the correction", "known_error": "This sort of defect wasn't checked systematically, but donors' levels deeper than 0.1 eV were 0.4 eV from measured ones on average, and anion vacancies' 0.6 eV, and localised holes were up to 0.8 eV too deep; formation energies were 0.5 eV off for Schottky and Frenkel pairs, nearly all in halides, and a like calculation of neutral oxygen vacancies was 0.8 eV off."}, "notes": ["Charges from +1 to −1 were calculated, in a supercell of 48 atoms whose images lie 10.7 Å apart. There, at one mean-value k-point, away from Γ, VASP relaxed nine defect structures with PBEsol, and then, with r²SCAN+rVV10, the best at each charge that the defect held. A relaxation stops, often at its first step in the second functional, once it is predicted to gain under 4 meV more in the first or 8 meV in the second, and that gain is counted. One that runs out of steps may have up to 50 meV left. The size correction (after Kumagai and Oba) uses a static permittivity of 7.3 to 14.3 by axis.", "Only the nearest neighbours are listed, so longer bonds may be left out.", "The remaining notes are on the crystal's structure and ground state.", "Er is calculated as trivalent, with its 4f electrons held in the core, so their moment and levels are left out. Its PAW file is pslibrary's, regenerated with an added f projector that was set by agreement with VASP.", "The gap in r²SCAN+rVV10 is typically 20 to 30% too narrow, by our tests.", "With spin–orbit coupling a gap in r²SCAN+rVV10 is usually too narrow, so it needn't be nearer the real one than the gap without.", "The ground state's values with spin–orbit coupling are our DFT code's without it, plus the changes that VASP finds in r²SCAN, since our DFT code can't add it with our PAW files that hold 4f electrons in the core."], "caution": "The crystal's structure or ground state is in some doubt; see the notes after the results.", "structure": {"cell": {"a": 4.465, "b": 16.732, "c": 11.707}, "sites": [["Cs", "4c", 0, 0.2511, 0.25], ["Er", "4a", 0, 0, 0], ["Cd", "4c", 0, 0.5416, 0.25], ["Te", "4c", 0, 0.9362, 0.25], ["Te", "8f", 0, 0.3762, 0.5435]], "relaxed_in": "r²SCAN+rVV10", "starting_structure": "a measured one from the Crystallography Open Database"}, "values": {"host_band_gap_eV": 2.2, "stable_charges": [0, -1], "further_charges_may_be_stable": true, "transition_levels": [{"charges": "0/-1", "above_valence_band_eV": 0.4, "below_conduction_band_eV": 1.8, "kind": "hole localised at the defect"}], "formation_energy_with_fermi_level_at_valence_band_top_eV": {"+1": 1.09, "0": 0.82, "-1": 1.22}, "formation_energy_with_fermi_level_in_mid_gap_eV": 0.12, "growth_for_these_energies": {"favours_the_defect": "most", "chemical_potentials_from_elements_at_0_K_eV": {"Cd": -1.02, "Er": -4.29}, "in_equilibrium_with": ["solid Cs₂Cd₃Te₄ from the Materials Project", "solid CdTe from the Materials Project", "solid Cs₂Te₅ from the Materials Project"]}, "opposite_growth": {"chemical_potentials_from_elements_at_0_K_eV": {"Cd": 0.0, "Er": -2.46}, "in_equilibrium_with": ["elemental Cd", "solid CsErTe₂ (structure by analogy)", "solid CsEr₃Te₅ (structure by analogy)"], "adds_to_formation_energy_eV": 0.82}, "unpaired_electrons_outside_4f_shells": {"0": 1, "-1": 0}, "capture_of_a_carrier": {"charge_before": 0, "captures": "electron", "zero_phonon_line_eV": 1.8, "relaxation_energy_eV": 0.67, "mean_phonon_energy_meV": 11, "huang_rhys_factor": 59.5, "classical_barrier_to_nonradiative_capture_eV": 0.47, "emission_peak_if_radiative_eV": 1.12, "emission_width_at_300_K_eV": 0.44}}, "ground_state": {"method": "r²SCAN+rVV10", "program": "our DFT code", "energy_above_hull_meV_per_atom": 0, "magnetic_order_without_4f_moments": "none"}, "notes_on_the_results": {"notes": ["Aligned by the mean electrostatic potential, HSE06's valence-band top lies 0.21 eV below r²SCAN+rVV10's, and its conduction-band bottom 0.15 eV above r²SCAN+rVV10's, whose gap is 1.84 eV with the supercell's settings. These values leave out spin–orbit coupling, which narrows the ground state's gap by 0.26 eV. The 4f electrons of Er are held in the core, so any band edge, level or trapping that they would bring is left out. Unless it is said below, a deep level stays put while those edges move, so its depth changes by that edge's shift.", "At the level (0/−1) the hole is localised on a pair of Te that were 4.24 Å apart. Its energy is taken from the orbital that it empties, in the distorted cell with that orbital filled, since r²SCAN would spread it out, and moves with the valence-band top from r²SCAN to HSE06. It isn't known whether the defect can turn positive, since no starting structure put a second hole into the first one's distortion.", "At a charge of −1, it has 6 Te at 3.03 to 3.21 Å and 4 Cd at 3.74 Å, where Er had 6 Te at 3.09 to 3.12 Å and 4 Cd at 3.75 Å. At a charge of 0 the defect has the localised hole. It is shared by two Te, which close from 4.24 to 3.60 Å and hold 42% of its orbital each.", "At a charge of +1 it or the atoms near it can rearrange, but the best such structure that was found misses being stable by 0.28 eV where it comes nearest: it has 6 Te at 2.82 to 3.30 Å and 2 Cd at 3.39 to 3.46 Å, where Er had 6 Te at 3.09 to 3.12 Å and 4 Cd at 3.75 Å (of which 2 Cd are now 4.20 to 4.30 Å away), and lies 0.7 Å off the site, and 2 Te atoms have moved 0.7 Å towards the defect's site, and two Te have formed a bond of 2.82 Å.", "At a charge of 0 the defect can capture an electron from the conduction-band bottom, which frees 1.80 eV. The atoms then move, by 8.1 amu^½ Å in mass-weighted distance, and give 0.67 eV to phonons, so the emission peaks at 1.12 eV. Of that relaxation, 0.12 eV is the correction for the cell's size, mostly for the ions' polarisation beyond it. The motion and its forces are only those within the cell. By the forces that set off that motion, the phonons' mean energy is 11 meV, and so the Huang–Rhys factor is 60. That makes the band 0.21 eV wide at half its height in the cold, and 0.44 eV at 300 K. The two states' parabolas cross 0.47 eV up, which is the classical barrier to capture without light. Any error in HSE06's gap passes into these energies. Stiff modes rule the phonons' mean energy, so the Huang–Rhys factor is a lower bound. In our tests in GaN, this method's emission peaks were 0.15 to 0.9 eV too low.", "With the Fermi level less than 0.98 eV below the conduction-band bottom its energy is below zero, so it would form until it had pushed the Fermi level back.", "The remaining notes are on the crystal's structure and ground state.", "The ground state's band edges weren't searched for again with spin–orbit coupling, so its gap with that may be too wide."]}, "run_times": {"this_property": ["Our DFT code, r²SCAN single point, 2 runs (12 atoms): 7 s (24 k-points) and 13 s (120 k-points) on 4 vCPUs (AMD EPYC).", "Our DFT code, r²SCAN single point with band energies (12 atoms, 24 k-points, bands at 48 k-points): 9 s on 16 vCPUs (AMD EPYC).", "Our DFT code, r²SCAN single point with band energies, 2 runs (12 atoms): 7 s (24 k-points, bands at 8 k-points) and 11 s (81 k-points, bands at 4 k-points) on 4 vCPUs (AMD EPYC).", "Our DFT code, HSE06 single point with band energies (12 atoms, 24 k-points, bands at 1 k-point): 2.1 min on 16 vCPUs (Intel Xeon).", "Our DFT code, r²SCAN DFPT Γ-point phonons, permittivity and Born charges with their ground state (12 atoms, 48 k-points, 256-point k-mesh for the field's response in a reduced basis): 13 min on 16 vCPUs (Intel Xeon).", "pydefect, finite-size charge corrections, 13 runs: 2 to 3 s each on 4 vCPUs (AMD EPYC), summing to 36 s.", "Its runs, timed or not, include those on the perfect crystal, and any on an element, but not those behind its hull of competing phases."]}}